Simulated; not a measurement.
{"formula": "Rb3Ag2CeCl9", "space_group": "P-3m1", "property": "electric field gradients and quadrupole couplings", "method": {"name": "r²SCAN+rVV10", "program": "dft", "known_error": "In our tests on 74 crystals, 83 quadrupole couplings of various elements lay typically 10% from the measured ones, and within 25% four times in five, though small ones can be far off."}, "notes": ["The gradients are for atoms at rest. Vzz is the tensor's principal value of largest size. A coupling is the size of eQVzz/h, for the isotope's tabulated quadrupole moment Q (Stone, IAEA, INDC(NDS)-0833, 2021). A site's number counts its element's sites in the structure's order.", "Spin–orbit coupling is left out, which can move the gradients at and beside Ce. In our tests it moved some heavy elements' by next to nothing, and Bi's in Bi₂Se₃ by over half.", "The remaining notes are on the crystal's structure and ground state.", "r²SCAN+rVV10 puts Cu's and Ag's filled d levels too high, so such a compound's gap is typically 1 to 2 eV too narrow, and can close."], "structure": {"cell": {"a": 7.408, "c": 9.318}, "sites": [["Rb", "1a", 0, 0, 0], ["Rb", "2d", "1/3", "2/3", 0.2732], ["Ag", "2d", "1/3", "2/3", 0.8436], ["Ce", "1b", 0, 0, 0.5], ["Cl", "3e", 0.5, 0, 0], ["Cl", "6i", 0.1665, 0.8335, 0.6653]], "relaxed_in": "r²SCAN+rVV10", "starting_structure": "a calculated one from the Alexandria database"}, "values": {"sites": {"Rb1": {"Vzz_1e21_V_per_m2": 2.31, "asymmetry": 0.0, "isotope": "87Rb", "quadrupole_coupling_size_MHz": 7.44, "highest_NQR_line_MHz": 3.72}, "Rb2": {"Vzz_1e21_V_per_m2": -1.14, "asymmetry": 0.0, "isotope": "87Rb", "quadrupole_coupling_size_MHz": 3.7, "highest_NQR_line_MHz": 1.85}, "Ag": {"Vzz_1e21_V_per_m2": 0.93, "asymmetry": 0.0}, "Ce": {"Vzz_1e21_V_per_m2": null}, "Cl1": {"Vzz_1e21_V_per_m2": 9.47, "asymmetry": 0.0, "Vzz_axis": "towards a neighbouring Ag", "isotope": "35Cl", "quadrupole_coupling_size_MHz": 18.7, "highest_NQR_line_MHz": 9.35}, "Cl2": {"Vzz_1e21_V_per_m2": 5.57, "asymmetry": 0.08, "Vzz_axis": "along its bonds to Ag and Ce", "isotope": "35Cl", "quadrupole_coupling_size_MHz": 11.0, "highest_NQR_line_MHz": 5.51}}}, "ground_state": {"method": "r²SCAN+rVV10", "program": "dft", "energy_above_hull_meV_per_atom": 38, "magnetic_order": "none"}, "notes_on_the_results": {"notes": ["In 10²¹ V/m², Vzz comes out as −1.29 (asymmetry 0.00) at Ce. That isn't given as a value, since the f shell may be partly filled, and this calculation can't be relied on for which of its orbitals are filled.", "By Löwdin's projections, Cl1's p orbital along the axis of Vzz holds 1.80 electrons, and the two across it 1.95 each on average; Cl2's p orbital along the axis of Vzz holds 1.73 electrons, and the two across it 1.87 each on average. These counts move charge from anions to cations, so they compare only between sites with like neighbours, and to about 0.03 electron. In our tests an imbalance of under 0.2 electron followed the gradient poorly."]}, "run_times": {"this_property": ["r²SCAN+rVV10 single point with electric field gradients (15 atoms, 100 k-points): 56 s on 4 vCPUs (Intel Xeon).", "r²SCAN+rVV10 single point (15 atoms, 100 k-points): 61 s on 4 vCPUs (Intel Xeon).", "Together these used 7.8 vCPU-minutes."]}}